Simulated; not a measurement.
{"formula": "LaCu2PuO2S2", "space_group": "P4mm", "property": "relaxed structure and formation energy", "method": {"name": "r²SCAN", "program": "dft", "known_error": "On compounds of Pa to Cm in our tests, with or without rVV10, it missed over 50 measured formation enthalpies by 0.07 to 0.08 eV per atom and 147 volumes by 2.2% on average."}, "notes": ["A learned potential took the relaxation's first steps, and DFT finished it. No distortion of lower symmetry was looked for, except any that an order of spins or orbitals brings, so the crystal may be unstable against one.", "The hull is built from a list of measured and predicted phases of these elements, in the same method. Most of those were relaxed by a learned potential and then loosely by DFT, which in a few left the potential's cell as it was.", "In our tests the cohesive energies of 22 transition metals missed by 0.4 eV per atom on average, and a compound carries its elements' errors in proportion.", "In our tests the cohesive energies of Th to Cm missed by up to 1 eV per atom.", "The density takes Pu's mass number as 244.", "A label such as S1 counts that element's sites, in the structure's order.", "Our list of phases has no other structure of this formula, so none was compared.", "A partly filled 5f shell has several states in r²SCAN, and a calculation can end in one that is up to 0.1 eV per atom above the lowest, with another gap and another ranking of the magnetic orders.", "The moments on plutonium are the spins alone, without the orbital moment, which opposes the spin and is usually as large or larger. The real moments on plutonium, and their order, may be quite different, or they may vanish. With five 5f electrons plutonium's real moment is about 1 μB at most, and with six it is zero, so a larger spin here doesn't mean a larger real moment.", "Plutonium has no stable isotope, so this crystal is radioactive.", "r²SCAN can choose the wrong magnetic order, or give one to a crystal that really has none."], "caution": "Some of these results are doubtful; see the notes after them.", "values": {"formation_energy_eV_per_atom": -2.148, "energy_above_hull_meV_per_atom": 47, "cohesive_energy_eV_per_atom": 5.47, "band_gap_eV": 0.19, "density_g_per_cm3": 7.68, "volume_Å3_per_atom": 16.38, "magnetic_order": "ferromagnetic", "kind_of_order_is_decided_in_this_method": false, "net_moment_μB_per_formula_unit": 5.0, "dimensions_of_bonding": 3, "is_polar": true, "nearest_neighbours_Å": {"Pu–O": 2.31, "La–O": 2.36, "Cu–S": 2.38}, "neighbours": {"La": "4 O at 2.36 Å and 4 S at 3.21 Å", "Cu": "4 S (2 at 2.38 and 2 at 2.42 Å) and 4 Cu at 2.78 Å [CuS₄ tetrahedron]", "Pu": "4 O at 2.31 Å and 4 S at 3.20 Å", "O": "2 Pu at 2.31 Å and 2 La at 2.36 Å", "S1": "4 Cu at 2.38 Å and 4 Pu at 3.20 Å", "S2": "4 Cu at 2.42 Å and 4 La at 3.21 Å"}, "shortest_distances_of_other_pairs_Å": {"Cu–Pu": 3.53, "La–Cu": 3.61, "La–Pu": 3.76, "La–La": 3.93, "Pu–Pu": 3.93}, "lowest_mixture_of_other_formulas": [{"formula": "LaCuS2", "space_group": "Pnma", "share_of_atoms": 0.5, "formation_energy_eV_per_atom": -1.706, "structure_is_from": "our own calculations"}, {"formula": "PuO2", "space_group": "Fm-3m", "share_of_atoms": 0.375, "formation_energy_eV_per_atom": -3.581, "structure_is_from": "the Materials Project"}, {"formula": "Cu", "share_of_atoms": 0.125}], "energy_above_that_mixture_meV_per_atom": 47}, "structure": {"cell": {"a": 3.929, "c": 8.49}, "sites": [["La", "1a", 0, 0, 0], ["Cu", "2c", 0.5, 0, 0.3569], ["Pu", "1b", 0.5, 0.5, 0.7017], ["O", "2c", 0.5, 0, 0.8454], ["S", "1a", 0, 0, 0.5148], ["S", "1b", 0.5, 0.5, 0.1902]], "relaxed_in": "r²SCAN", "before_relaxation": {"source": "a calculated one from the Open Quantum Materials Database", "space_group": "P4mm", "cell": {"a": 3.953, "c": 8.433}, "sites": [["La", "1a", 0, 0, 0], ["Cu", "2c", 0.5, 0, 0.3516], ["Pu", "1b", 0.5, 0.5, 0.7012], ["O", "2c", 0.5, 0, 0.8465], ["S", "1a", 0, 0, 0.5116], ["S", "1b", 0.5, 0.5, 0.1853]]}}, "notes_on_the_results": {"notes": ["Through its 4 O and 4 S, La shares faces with 4 La, edges with 4 Cu and 4 Pu, and corners with 4 La and 8 Cu. Through its 4 S, Cu shares edges with 2 La, 4 Cu and 2 Pu, and corners with 4 La, 4 Cu (Cu–S–Cu 108 to 111°) and 4 Pu. Through its 4 O and 4 S, Pu shares faces with 4 Pu, edges with 4 La and 4 Cu, and corners with 8 Cu and 4 Pu.", "The formation energy is relative to double hcp La, fcc Cu, distorted δ-Pu (not its usual form, antiferromagnetic in r²SCAN, unlike the real metal), O₂ molecules and orthorhombic S₈.", "The magnetic order is undecided, since the lowest states are too close to rank with confidence.", "The gap depends on the order: in r²SCAN and on the same k-points, another state, with opposed spins and no net moment, has a gap that is 0.10 eV wider.", "A distortion to a lower symmetry shifts atoms by up to 0.02 Å, which is averaged out in the structure that is given. Before that averaging, Pu has 4 O (1 at 2.30, 2 at 2.31 and 1 at 2.33 Å).", "Whether the band gap is direct is left open, since the calculated cell, of 32 atoms, is nearly 4 copies of a smaller one, whose bands it folds together. r²SCAN puts the filled 5f levels of plutonium too high and the empty ones too low, so the real gap may be much wider than r²SCAN's.", "A further run with spin–orbit coupling isn't counted, since we couldn't show that it has the same state of the electrons.", "The bands are those of the cell of 32 atoms that gives the energy. It is made of copies or near copies of a smaller one, of 8 atoms, but a fresh run in that ended 8.3 meV per atom higher, with a gap of 0.58 eV on its own k-mesh. Such a difference can come from another state of the electrons, from a slight distortion that is lost, or from the k-mesh.", "A further start on the same structure and k-points, with the DFT code's light search for a lower state, ended at the same energy. That search tries few states, and is no full test of this one's stability, so there may be a lower one, with other bands."]}, "run_times": {"relaxation_and_ground_state": ["The learned potential PET-OMat, first guess at the structure, which DFT may not use (8 atoms): 10 s on 4 vCPUs (AMD EPYC).", "r²SCAN single point, 11 runs (spin-polarised): from 41 s (8 atoms, 72 k-points) to 3.2 min (8 atoms, 648 k-points) on 4 vCPUs (Intel Xeon), summing to 16 min.", "r²SCAN single point, 8 runs (spin-polarised): from 12 s (16 atoms, 196 k-points, light settings) to 3.4 min (32 atoms, 108 k-points, light settings) on 16 vCPUs, summing to 10 min.", "r²SCAN relaxation (8 atoms, 144 k-points, spin-polarised, 7 steps): 5.3 min on 4 vCPUs (Intel Xeon).", "r²SCAN relaxation, 4 runs (spin-polarised): from 28 s (8 atoms, 294 k-points, 2 steps) to 24 min (32 atoms, 40 k-points, 12 steps) on 16 vCPUs (Intel Xeon), summing to 38 min.", "r²SCAN single point with band energies (32 atoms, 80 k-points, bands at 66 k-points, spin-polarised): 12 min on 16 vCPUs (Intel Xeon).", "r²SCAN single point with band energies, 2 runs (spin-polarised): 90 s (8 atoms, 100 k-points, bands at 17 k-points) and 23 min (32 atoms, 80 k-points, bands at 32 k-points) on 4 vCPUs (Intel Xeon).", "r²SCAN+SOC single point with band energies (8 atoms, 100 k-points, bands at 17 k-points): 1.7 min on 16 vCPUs (Intel Xeon).", "r²SCAN single point with a light search for a lower state (32 atoms, 80 k-points, spin-polarised): 13 min on 16 vCPUs (Intel Xeon).", "Together these used 23 vCPU-hours."]}}